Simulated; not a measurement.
{"formula": "La3YAg4", "space_group": "P4/mmm", "property": "relaxed structure and formation energy", "method": {"name": "r²SCAN", "program": "dft", "known_error": "On alloys and other crystals with few anions or none in our tests, it missed measured formation enthalpies by 0.05 eV per atom and volumes by 1.5% on average. Its competing phases and elements may have used any of our builds. Put on one zero, their energies agreed within 0.13 meV per atom in nine of ten, but about one magnetic run in fifty ended in another state."}, "notes": ["A learned potential took the relaxation's first steps, and DFT finished it. No distortion of lower symmetry was looked for, except any that an order of spins or orbitals brings, so the crystal may be unstable against one.", "The hull is built from a list of measured and predicted phases of these elements, in the same method. Most of those were relaxed by a learned potential and then loosely by DFT, which in a few left the potential's cell as it was.", "In our tests the cohesive energies of 22 transition metals missed by 0.4 eV per atom on average, and a compound carries its elements' errors in proportion.", "The states at the Fermi level are averaged over about 0.1 eV.", "A label such as La1 counts that element's sites, in the structure's order.", "The formation energy is relative to double hcp La, hcp Y (ferromagnetic in r²SCAN, unlike the real metal; the moments lower that metal by about 40 meV per Y atom) and fcc Ag.", "Our list of phases has no other structure of this formula, so none was compared."], "values": {"formation_energy_eV_per_atom": -0.272, "energy_above_hull_meV_per_atom": 10, "cohesive_energy_eV_per_atom": 3.7, "band_gap_eV": 0.0, "states_at_fermi_level_per_eV_per_atom": 0.76, "unenhanced_sommerfeld_coefficient_mJ_per_K2_per_mol_of_atoms": 1.79, "density_g_per_cm3": 7.28, "volume_Å3_per_atom": 26.74, "magnetic_order": "none", "dimensions_of_bonding": 3, "is_polar": false, "nearest_neighbours_Å": {"Y–Ag": 3.13, "La–Ag": 3.29}, "neighbours": {"La1": "8 Ag at 3.29 Å and 6 La (4 at 3.75 and 2 at 3.90 Å)", "La2": "8 Ag (4 at 3.30 and 4 at 3.35 Å), 1 Y at 3.69 Å and 5 La (4 at 3.75 and 1 at 3.90 Å)", "Y": "8 Ag at 3.13 Å and 2 La at 3.69 Å", "Ag1": "8 La (4 at 3.29 and 4 at 3.30 Å) and 4 Ag at 3.75 Å", "Ag2": "4 Y at 3.13 Å, 5 Ag (1 at 3.31 and 4 at 3.75 Å) and 4 La at 3.35 Å"}, "shortest_distances_of_other_pairs_Å": {"Y–Y": 3.75}, "lowest_mixture_of_other_formulas": [{"formula": "LaAg", "space_group": "Pnma", "share_of_atoms": 0.75, "formation_energy_eV_per_atom": -0.268, "structure_is_by_analogy": true}, {"formula": "YAg", "space_group": "Pm-3m", "share_of_atoms": 0.25, "formation_energy_eV_per_atom": -0.323, "structure_is_from": "the Materials Project"}], "energy_above_that_mixture_meV_per_atom": 10}, "structure": {"cell": {"a": 3.752, "c": 15.191}, "sites": [["La", "1a", 0, 0, 0], ["La", "2g", 0, 0, 0.2569], ["Y", "1b", 0, 0, 0.5], ["Ag", "2h", 0.5, 0.5, 0.1278], ["Ag", "2h", 0.5, 0.5, 0.3912]], "relaxed_in": "r²SCAN", "before_relaxation": {"source": "a calculated one from the Alexandria database", "space_group": "P4/mmm", "cell": {"a": 3.749, "c": 15.338}, "sites": [["La", "1a", 0, 0, 0], ["La", "2g", 0, 0, 0.2557], ["Y", "1b", 0, 0, 0.5], ["Ag", "2h", 0.5, 0.5, 0.1275], ["Ag", "2h", 0.5, 0.5, 0.3896]]}}, "notes_on_the_results": {"notes": ["The relaxed crystal is itself among the listed phases, one from Alexandria.", "No lower state came from starting with parallel or opposed spins."]}, "run_times": {"relaxation_and_ground_state": ["The learned potential PET-MAD, first guess at the structure, which DFT may not use (8 atoms): 15 s on 4 vCPUs (AMD EPYC).", "r²SCAN single point, 12 runs: from 11 s (8 atoms, 196 k-points, light settings) to 46 s (16 atoms, 98 k-points, spin-polarised, light settings) on 4 vCPUs (AMD EPYC), summing to 4.8 min.", "r²SCAN single point (16 atoms, 128 k-points, spin-polarised, light settings): 18 s on 16 vCPUs (AMD EPYC).", "r²SCAN relaxation (8 atoms, 196 k-points, 5 steps): 16 s on 4 vCPUs (AMD EPYC).", "r²SCAN single point with band energies (8 atoms, 256 k-points, bands at 123 k-points): 10 s on 16 vCPUs (AMD EPYC).", "Together these used 29 vCPU-minutes."]}}